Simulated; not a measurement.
{"formula": "CsCoC4O4", "space_group": "I-4", "property": "orbital make-up of the electronic states", "method": {"name": "r²SCAN, with Löwdin's projections of the states", "program": "our DFT code", "known_error": "In our tests on 61 crystals, our DFT code and VASP agreed within 0.05 eV on a centre and 1 point on a share nine times in ten, but another choice of orbitals often changes a share by 10 to 60% of itself, and typically moves a centre by 0.1 eV, or by 0.3 for an early metal's d and 0.7 for a metal's p."}, "notes": ["Our DFT code projects the states on free atoms' orbitals, made orthogonal by Löwdin's method, and our own script averages over energy, so counts and shares are approximate.", "A shell's centre is the mean energy of the middle 80% of its filled states, over all its element's atoms, and its marks are the means around their 10% and 90% points. Its count includes its share of the bonds, so a formally empty shell has one too.", "What a shell has below the lowest energy that is counted, as in the 2s bands of N, O and F, is left out, so its count can be short.", "Energies are from the valence-band top, and states are counted down to −12 eV, or −17 for Cs 5p. A shell may have gaps between its marks, so its centre is a mean and needn't be a level. Weight in a distant band can pull a mark far out, and the centre too.", "The shares of the highest filled and the lowest empty state are means over any states that are degenerate with them. Those within 0.3 eV can differ, since a flatter band nearby can outweigh that state.", "The rest of the states lies in shells that aren't named, such as most elements' outer s, or in no orbital, as between the atoms. Most metals' empty p shells aren't projected on, so their neighbours' counts and shares take in part of that weight.", "The empty d shell of Cs isn't projected on, so the other atoms' shares take in part of that weight.", "These states are calculated without spin–orbit coupling, which would split Cs 5p.", "The remaining notes are on the crystal's structure and ground state.", "The gap in r²SCAN is typically 20 to 30% too narrow, by our tests."], "structure": {"cell": {"a": 8.337, "c": 5.336}, "sites": [["Cs", "2a", 0, 0, 0], ["Co", "2c", 0, 0.5, 0.25], ["C", "8g", 0.0634, 0.3455, 0.445], ["O", "8g", 0.1054, 0.2431, 0.5771]], "relaxed_in": "r²SCAN", "starting_structure": "a calculated one from the Materials Project"}, "values": {"filled_shells": {"Cs 5p": {"electrons_per_atom": 6.0, "centre_eV": -7.74, "lower_mark_eV": -8.4, "upper_mark_eV": -7.0}, "Co 3d": {"electrons_per_atom": 7.8, "centre_eV": -1.71, "lower_mark_eV": -5.7, "upper_mark_eV": -0.1}, "C 2p": {"electrons_per_atom": 2.3, "centre_eV": -5.34, "lower_mark_eV": -7.0, "upper_mark_eV": -0.8}, "O 2p": {"electrons_per_atom": 4.5, "centre_eV": -6.19, "lower_mark_eV": -9.0, "upper_mark_eV": -3.2}}, "shares_within_0.3_eV_of_the_valence_band_top_percent": {"Co 3d": 47, "C 2p": 21, "O 2p": 18, "the rest": 14}, "shares_within_0.3_eV_of_the_conduction_band_bottom_percent": {"C 2p": 50, "O 2p": 18, "Co 3d": 18, "the rest": 15}, "shares_of_the_highest_filled_state_percent": {"Co 3d": 47, "C 2p": 20, "O 2p": 19, "the rest": 15}, "shares_of_the_lowest_empty_state_percent": {"C 2p": 41, "Co 3d": 21, "O 2p": 15, "the rest": 23}}, "ground_state": {"method": "r²SCAN", "program": "our DFT code", "energy_above_hull_meV_per_atom": 239, "magnetic_order": "none"}, "notes_on_the_results": {"notes": ["The highest energy at which Cs 5p holds most of the states is −7.56 eV, and the next band begins 0.60 eV above that."]}, "run_times": {"this_property": ["Our DFT code, r²SCAN single point with density of states (10 atoms, 6×6×6 k-mesh, 13×13×13 k-mesh for the density of states): 21 s on 16 vCPUs (AMD EPYC)."]}}